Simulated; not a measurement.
{"property": "core-level binding energies and their shifts (XPS)", "surface": "bare Si(111), with adatoms and rest atoms (2×2)", "species": "HF (hydrogen fluoride), after a reaction on the surface. It is split into F (bonded to the surface's Si) and H (bonded to the surface's Si). Within the adsorbate 1 F–H bond opened. Within the slab 2 Si–Si bonds opened and 1 Si–Si bond formed.", "structure_from": "r²SCAN+rVV10 in our DFT code relaxed it, after a search with a learned potential. That search was for the whole adsorbate and met this product on the way, so other products may lie lower, and the barrier to it wasn't calculated. In that functional it lies at -2.70 eV from the clean slab and the free adsorbate.", "series": ["Core levels of the products of the adsorption of the hydrides of C, N, O and F on bare Si(111), with adatoms and rest atoms (2×2), changing the element", "Core levels of the products of the adsorption of the hydrogen halides on bare Si(111), with adatoms and rest atoms (2×2), changing the halogen", "Core levels of the products of the adsorption of HF on Si(111), changing how the surface is ended"], "slab": "The slab was cut from the bulk crystal, with 3 bilayers, adatoms on T4 sites and an H-capped back. The lowest bilayer and its H are held. Here its cell has 75 Si, 13 H and F in all, on 1.54 nm², which makes 0.65 of the added species per nm². The (2×2) pattern is a model of the real face's larger 7×7 reconstruction.", "definition": "A binding energy is the energy that takes one electron out of that atom's core shell, with the other electrons relaxed and the nuclei held, as in the main line of an X-ray photoelectron spectrum (XPS). It counts from the clean face's vacuum level, with the substrate's own lines held where they are on the clean face, as spectra are aligned in practice. A measured spectrum counts from the sample's Fermi level, and so lies several eV lower, so it's the distances between the lines here, the substrate's included, that compare with one. A shift is this line less the other, so that a positive one is a higher binding energy. Its initial-state part is the change in the depth of the shell's Kohn–Sham level without a hole, and its final-state part is the rest, which is negative where the hole is better screened. Satellites, multiplets and vibrations are left out.", "method": "Plane-wave PAW DFT in VASP 6.6.1, in r²SCAN, HSE06 and PBEsol, all on that one structure, with a cutoff of 450 eV, real-space projectors, Gaussian smearing of 0.05 eV, a shifted 2×2 mesh, and the Coulomb kernel cut off across the vacuum. The PAW files are Si_GW, H and F. Each energy is the difference of two self-consistent total energies, with and without the hole (ΔSCF). The hole is spherical and has no spin, and the rest of the core is frozen. The runs have no spin. The electron leaves the slab. Our own classical correction turns the thin slab, with a hole in every cell, into a thick solid with one hole. It treats the hole as a charge in a layered dielectric (after Komsa and Pasquarello, Phys. Rev. Lett. 110, 095505, 2013), whose permittivity is the slab's own answer to a field in r²SCAN. With a hole the bands' fillings are held, with few or no empty bands, so VASP's warnings of too few bands and of their order are expected. The energy is minimised until a step gains under 3 meV, or for at most 16 steps (twice, if those still gain over 30), in PBEsol from the ground state's orbitals, and then in each other functional from the last one's. That aims at the state which grows out of the ground state, though where the hole pulls an empty level down, electrons can drift into it. HSE06 took one point of that mesh, plus r²SCAN's change from there to the whole mesh. Charges are Bader's, from critic2, and count the hole's own. They're only a rough guide to a shift, since a hole makes its atom's basin swell, and the border between two atoms of one element moves easily. So a species' gain of Bader electrons overstates what the hole draws from the slab, most of all where its atom is bonded to the surface. A bond here is a distance within about 0.4 Å of the sum of two covalent radii.", "scale": "The calculation gives only differences, so each functional is made to match one measured line of each element, which no shift depends on: F 1s at 694.31 eV in HF gas (as given by Beach, 1985); Si 2p3/2 at 107.1 eV in SiH4 gas (our estimate from the 107.3 eV that Ozaki et al., 2016 give for Si 2p, which we take for the doublet's centre).", "known_errors": "Our lab check was on bare and ended faces of Si, Ge, diamond and SiC, small organic molecules on Si and Ge, and bare III–V faces. r²SCAN missed 31 measured shifts between two lines of one element in one sample by 0.12 eV on average, or 25% of their mean size (HSE06 by 0.12 eV and PBEsol by 0.14 eV), and by 0.6 at most, and had the right sign in 24 of the 25 of 0.2 eV or more. It missed 6 distances between lines of unlike elements by 0.17 eV on average, or 0.06% (HSE06 by 0.16 eV and PBEsol by 0.24 eV), and by 0.3 at most. In a change of those from one species or surface to another it missed by 0.23 eV, or 25% of the changes' mean size. That met our own marks. On the molecules by which we chose the PAW files, r²SCAN's shifts differed on average from those of all-electron PySCF, whose whole core relaxes, by 0.03 eV for F (3%; 8 molecules; 0.01 eV in the final-state part alone) and 0.18 eV for Si (7%; 6 molecules; 0.11 eV in the final-state part alone). In tests on a few insulators and semiconductors, a line moved by 0.03 eV on average and 0.16 at most with the holes twice as far apart, at the same coverage (21 holes, in PBEsol); by 0.03 eV on average and 0.10 at most with a thicker slab (9 holes, in PBEsol); by 0.01 eV on average and 0.08 at most with a finer k-mesh (15 holes, in PBEsol); by 0.03 eV on average and 0.13 at most with a cutoff of 600 eV and exact projectors (9 holes, in r²SCAN). No shift of a surface species from a free molecule was checked against measurements, and such a one also has the error of the face's vacuum level. The lines are for this coverage, and include the field of the species in the other cells. In three PBEsol tests outside metals, a quarter of the coverage moved a line by 0.14 to 0.37 eV, or 14 to 27% of the species' change to the vacuum level. A line also depends on its structure: bonds 0.02 Å shorter moved one molecule's Hf 4f by 0.22 eV.", "substrate": {"about": "Its own lines are of a hole on one atom near the clean slab's middle, which is only 4 Å under its outermost atoms, moved by their initial-state shifts to the mean of that element's atoms there.", "binding_energy_eV": {"Si 2p3/2": {"r²SCAN": 104.08, "HSE06": 104.1, "PBEsol": 104.23}}, "electronic_permittivity_in_the_slab's_middle_in_r²SCAN": 14.7, "change_of_the_vacuum_level_from_the_clean_face's_in_r²SCAN_eV": 0.08}, "lines": [{"line": "F 1s", "atom": "F1", "which_is": "F, bonded to Si of the surface", "atoms_like_it_with_itself": 1, "bond_lengths_ang": {"surface Si": [1.6]}, "height_over_the_clean_face's_outermost_heavy_atom_ang": 1.8, "binding_energy_eV": {"r²SCAN": 690.62, "HSE06": 690.49, "PBEsol": 690.58}, "shifts": [{"from": "free HF's F bonded to H", "eV": {"r²SCAN": -3.69, "HSE06": -3.82, "PBEsol": -3.73}, "initial-state_part_in_r²SCAN_eV": 0.42, "final-state_part_in_r²SCAN_eV": -4.11}], "in_r²SCAN": {"bader_charge_without_and_with_the_hole_e": [-0.86, -0.07], "species'_gain_of_bader_electrons_with_the_hole": 0.21, "correction_for_the_hole's_images_already_included_eV": 2.09}}, {"line": "Si 2p3/2", "atom": "Si2", "which_is": "surface Si bonded to 3 Si, and to F of the species", "atoms_like_it_with_itself": 1, "bond_lengths_ang": {"Si": [2.49, 2.5, 2.5], "species F": [1.6]}, "height_over_the_clean_face's_outermost_heavy_atom_ang": 0.3, "binding_energy_eV": {"r²SCAN": 105.58, "HSE06": 105.64, "PBEsol": 105.59}, "shifts": [{"from": "the substrate's own line", "eV": {"r²SCAN": 1.5, "HSE06": 1.54, "PBEsol": 1.36}, "initial-state_part_in_r²SCAN_eV": 1.35, "final-state_part_in_r²SCAN_eV": 0.15}], "in_r²SCAN": {"bader_charge_without_and_with_the_hole_e": [0.91, 0.26], "correction_for_the_hole's_images_already_included_eV": 1.78}}, {"line": "Si 2p3/2", "atom": "Si3", "which_is": "surface Si bonded to H and 3 Si", "atoms_like_it_with_itself": 1, "bond_lengths_ang": {"H": [1.5], "Si": [2.38, 2.38, 2.4]}, "height_over_the_clean_face's_outermost_heavy_atom_ang": -1.2, "binding_energy_eV": {"r²SCAN": 104.12, "HSE06": 104.13, "PBEsol": 104.24}, "shifts": [{"from": "the substrate's own line", "eV": {"r²SCAN": 0.04, "HSE06": 0.03, "PBEsol": 0.02}, "initial-state_part_in_r²SCAN_eV": -0.19, "final-state_part_in_r²SCAN_eV": 0.23}], "in_r²SCAN": {"bader_charge_without_and_with_the_hole_e": [0.67, -0.7], "correction_for_the_hole's_images_already_included_eV": 1.75}}, {"line": "Si 2p3/2", "atom": "Si4", "which_is": "surface Si bonded to 4 Si", "atoms_like_it_with_itself": 2, "bond_lengths_ang": {"Si": [2.31, 2.37, 2.37, 2.4]}, "height_over_the_clean_face's_outermost_heavy_atom_ang": -2.1, "binding_energy_eV": {"r²SCAN": 103.91, "HSE06": 103.93, "PBEsol": 104.09}, "shifts": [{"from": "the substrate's own line", "eV": {"r²SCAN": -0.17, "HSE06": -0.18, "PBEsol": -0.14}, "initial-state_part_in_r²SCAN_eV": -0.23, "final-state_part_in_r²SCAN_eV": 0.06}], "in_r²SCAN": {"bader_charge_without_and_with_the_hole_e": [-0.09, -1.48], "range_of_the_like_atoms'_initial-state_shifts_from_this_one_eV": [0.0, 0.15], "correction_for_the_hole's_images_already_included_eV": 1.72}}], "agreement_of_the_functionals": {"shifts_whose_sign_they_agree_on": 3, "shifts_whose_sign_they_disagree_on": 0, "other_shifts_within_0.1_eV_of_zero_in_one_or_more": 1, "their_mean_span": "0.09 eV, or 7% of the shifts' mean size"}, "clean_face's_top_atoms'_binding_energies_in_r²SCAN_eV": ["Si bonded to 4 Si, 0.0 Å deep: 104.58", "Si bonded to 3 Si, 0.7 Å deep: 103.16", "Si bonded to 4 Si, 1.3 Å deep: 104.15", "Si bonded to 4 Si, 1.8 Å deep: 104.14"], "structure": {"about": "In Å, with z along the outward normal. The atoms with lines are numbered, and the rest of the species and the slab's nearest atoms follow.", "cell_ang": [[13.315, 0.0, 0.0], [-6.657, 11.531, 0.0], [0.0, 0.0, 22.0]], "atoms": ["F1 0.00 0.00 0.00", "Si2 0.00 0.00 -1.60", "Si3 2.20 -3.82 -3.04", "Si4 1.09 -1.88 -3.93", "H 2.14 -3.70 -1.55", "Si 1.09 -1.89 -6.24", "Si -1.10 -1.74 -3.01", "Si 2.06 0.08 -3.01", "Si 4.48 -3.71 -3.70", "Si 0.97 -5.74 -3.70", "Si -1.04 1.81 -2.96", "Si 1.08 2.03 -3.90", "Si -2.30 0.08 -3.90"]}, "run_times": ["the ground state of a slab in VASP, in PBEsol and then r²SCAN, with its answer to a field (89 atoms): 745 s on 16 vCPUs (AMD EPYC).", "the ground state of a slab in VASP, in PBEsol and then r²SCAN and then HSE06 (89 atoms): 991 s on 16 vCPUs (Intel Xeon).", "a core hole of a slab in VASP, in PBEsol and then r²SCAN, 4 runs (89 atoms): 387 to 469 s each on 16 vCPUs (AMD EPYC, Intel Xeon).", "a core hole of a slab in VASP, in PBEsol and then r²SCAN and then HSE06, 4 runs (89 atoms): 443 to 713 s each on 16 vCPUs (AMD EPYC, Intel Xeon)."]}